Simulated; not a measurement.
{"formula": "Ca3S2Cl2", "space_group": "C2/m", "property": "electric field gradients and quadrupole couplings", "method": {"name": "r²SCAN+rVV10", "program": "dft", "known_error": "In our tests on 74 crystals, 83 quadrupole couplings of various elements lay typically 10% from the measured ones, and within 25% four times in five, though small ones can be far off."}, "notes": ["The gradients are for atoms at rest. Vzz is the tensor's principal value of largest size. A coupling is the size of eQVzz/h, for the isotope's tabulated quadrupole moment Q (Stone, IAEA, INDC(NDS)-0833, 2021). A site's number counts its element's sites in the structure's order.", "The remaining notes are on the crystal's structure and ground state.", "The gap in r²SCAN+rVV10 is typically 20 to 30% too narrow, by our tests."], "values": {"sites": {"Ca1": {"Vzz_1e21_V_per_m2": 3.31, "asymmetry": 0.05, "isotope": "43Ca", "quadrupole_coupling_size_MHz": 3.26, "highest_NQR_line_MHz": 0.699}, "Ca2": {"Vzz_1e21_V_per_m2": 0.38, "asymmetry": 0.24, "isotope": "43Ca", "quadrupole_coupling_size_MHz": 0.374, "highest_NQR_line_MHz": 0.08}, "S": {"Vzz_1e21_V_per_m2": -0.42, "asymmetry": 0.04, "isotope": "33S", "quadrupole_coupling_size_MHz": 0.71, "highest_NQR_line_MHz": 0.355}, "Cl": {"Vzz_1e21_V_per_m2": 1.97, "asymmetry": 0.01, "Vzz_axis": "towards a neighbouring Ca", "isotope": "35Cl", "quadrupole_coupling_size_MHz": 3.9, "highest_NQR_line_MHz": 1.95}}}, "structure": {"cell": {"a": 13.365, "b": 3.983, "c": 7.075, "beta": 102.65}, "sites": [["Ca", "2a", 0, 0, 0], ["Ca", "4i", 0.2322, 0, 0.7585], ["S", "4i", 0.377, 0, 0.1091], ["Cl", "4i", 0.1445, 0, 0.3612]], "relaxed_in": "r²SCAN+rVV10", "starting_structure": "a calculated one from the Alexandria database"}, "ground_state": {"method": "r²SCAN+rVV10", "program": "dft", "energy_above_hull_meV_per_atom": 64, "magnetic_order": "none"}, "notes_on_the_results": {"notes": ["By Löwdin's projections, Cl's p orbital along the axis of Vzz holds 1.82 electrons, and the two across it 1.85 each on average. These counts move charge from anions to cations, so they compare only between sites with like neighbours, and to about 0.03 electron. In our tests an imbalance of under 0.2 electron followed the gradient poorly."]}, "run_times": {"this_property": ["r²SCAN+rVV10 single point with electric field gradients (7 atoms, 225 k-points): 25 s on 4 vCPUs (Intel Xeon).", "r²SCAN+rVV10 single point (7 atoms, 225 k-points): 50 s on 4 vCPUs (Intel Xeon).", "Together these used 5.0 vCPU-minutes."]}}